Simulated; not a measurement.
{"series": "Capture at the levels of Mg_Si–Na_i in α-quartz SiO₂", "what_changes": "the charge", "about": "These values are gathered from the members' own records, and the series may have further members that aren't given here. A pair of members is compared in the methods that have both. The methods disagree on it if two put it in opposite orders, each by more than any stated margin, and it's otherwise too close to tell if one is within that margin. Signs are counted likewise. A percentage is null where the mean size is within the margin. Agreement between methods doesn't show that they're right.", "quantities": [{"quantity": "the level above the valence band, in eV", "methods_and_checks": ["DFT, in supercells of 120 to 224 sites, with the screened hybrid HSE06, r²SCAN with 1/ε∞ of exact exchange (DD-r²SCAN), the middle-range hybrid HISS and plain r²SCAN. Each has its own band edges and its own curves, along the line between the two charges' minima. A small v is a vacancy. HSE06's levels passed their lab check, missing 55 measured ones, mostly in Si, Ge and GaN, by 0.13 eV on average (10% of the gap), while HISS's and r²SCAN's failed it. HSE06's differences within a host missed by 0.14 eV, nearly their own mean size, its only three in oxides were about 0.4 eV too shallow, and no gate oxide or silicon nitride was checked."], "members": [{"member": "(+2/+1)", "note": "Its own record has further notes. In Mg_Si–Na_i(+2), Mg has left its site. In Mg_Si–Na_i(+1), Mg has left its site. It's outside the gap in r²SCAN.", "HSE06": 0.38, "r²SCAN": -0.24}, {"member": "(0/-1)", "note": "Its own record has further notes.", "HSE06": 2.25, "r²SCAN": 1.54}], "agreement": {"margin": 0.03, "r²SCAN against HSE06": {"on_each_pair's_order": {"disagree": 0}, "mean_difference": -0.665, "mean_absolute_difference_as_percent_of_the_mean_size": 50.6, "mean_absolute_difference_in_changes_between_members_as_percent_of_their_mean_size": 4.8}}}, {"quantity": "the mean of the two charges' relaxation energies, in eV", "methods_and_checks": ["DFT, in supercells of 120 to 224 sites, with the screened hybrid HSE06, r²SCAN with 1/ε∞ of exact exchange (DD-r²SCAN), the middle-range hybrid HISS and plain r²SCAN. Each has its own band edges and its own curves, along the line between the two charges' minima. A small v is a vacancy. These missed their lab check: 20 in HSE06, mostly in GaN, were too large by 0.17 eV on average (53% of their mean), as an offset and not a factor, though changes within a host were good to 28%."], "members": [{"member": "(+2/+1)", "note": "Its own record has further notes. In Mg_Si–Na_i(+2), Mg has left its site. In Mg_Si–Na_i(+1), Mg has left its site. HSE06's and r²SCAN's rest on an extended curve.", "HSE06": 1.45, "r²SCAN": 1.14}, {"member": "(0/-1)", "note": "Its own record has further notes.", "HSE06": 1.38, "r²SCAN": 1.07}], "agreement": {"margin": 0.03, "r²SCAN against HSE06": {"on_each_member's_sign": {"agree": 2, "disagree": 0}, "on_each_pair's_order": {"disagree": 0}, "mean_difference": -0.31, "mean_absolute_difference_as_percent_of_the_mean_size": 21.9, "mean_absolute_difference_in_changes_between_members_as_percent_of_their_mean_size": 0.0}}}, {"quantity": "the classical barrier to capturing a hole, in eV, where the level is in the gap and the curves give one under 2.5", "methods_and_checks": ["DFT, in supercells of 120 to 224 sites, with the screened hybrid HSE06, r²SCAN with 1/ε∞ of exact exchange (DD-r²SCAN), the middle-range hybrid HISS and plain r²SCAN. Each has its own band edges and its own curves, along the line between the two charges' minima. A small v is a vacancy. These missed their lab check: half of 16 in HSE06 were 0.12 to 2.3 eV where the measured activation energy is under 0.09, so a high one doesn't show that the real capture is slow."], "members": [{"member": "(+2/+1)", "note": "Its own record has further notes. In Mg_Si–Na_i(+2), Mg has left its site. In Mg_Si–Na_i(+1), Mg has left its site.", "HSE06": 0.18}, {"member": "(0/-1)", "note": "Its own record has further notes. HSE06's is not found, as the level stops moving. In HSE06 the carrier moves to other atoms on the way to the valence band, and the curves follow it."}]}]}